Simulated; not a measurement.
{"formula": "NbRhIrZn", "space_group": "F-43m", "property": "magnetic ground state among collinear orders", "method": {"name": "r²SCAN", "program": "our DFT code", "known_error": "On metals with no moment on V to Ni or in an f shell in our tests, it told rightly whether a magnet has a net moment or is an antiferromagnet in 4 of 7, gave moments to 7 of 18 that have no magnetic order, and made weak magnets' moments several times too large. Its competing phases and elements may have used any of our builds. Put on one zero, their energies agreed within 0.13 meV per atom in nine of ten, but about one magnetic run in fifty ended in another state."}, "notes": ["The moments are spins alone, and a site's is that within a sphere whose radius is about 0.4 of its atom's shortest bond.", "The values with spin–orbit coupling rest on a further run, with no atom moved and the spins started along c. All the others leave it out.", "The magnetic orders were compared without spin–orbit coupling, which is strong on Rh, and can change which is lowest."], "caution": "Some of these results are doubtful; see the notes after them.", "structure": {"cell": {"a": 6.195}, "sites": [["Nb", "4a", 0, 0, 0], ["Rh", "4c", 0.25, 0.25, 0.25], ["Ir", "4d", 0.75, 0.75, 0.75], ["Zn", "4b", 0.5, 0.5, 0.5]], "relaxed_in": "r²SCAN", "starting_structure": "a calculated one from the Alexandria database"}, "values": {"magnetic_order": "ferromagnetic", "kind_of_order_is_decided_in_this_method": true, "net_moment_μB_per_formula_unit": 0.71, "magnetisation_T": 0.14, "site_moments_μB": {"Nb": 0.1, "Rh": 0.4, "Ir": 0.19}, "spin_polarisation_at_fermi_level_percent": -1, "with_spin_orbit": {"sizes_of_spin_moments_μB": {"Rh": 0.38, "Ir": 0.18}, "net_spin_moment_μB_per_formula_unit": 0.67}, "without_it_on_the_same_k_points": {"sizes_of_spin_moments_μB": {"Rh": 0.41, "Ir": 0.19}, "net_spin_moment_μB_per_formula_unit": 0.71}, "list_of_orders": [{"order": "parallel spins", "energy_meV_per_magnetic_atom": 0}, {"order": "spins opposed in 2/3 of the Rh–Rh pairs at 4.38 Å (0.1 μB on Ir)", "energy_meV_per_magnetic_atom": 7.0}, {"order": "no moments", "energy_meV_per_magnetic_atom": 14.2}]}, "ground_state": {"method": "r²SCAN", "program": "our DFT code", "energy_above_hull_meV_per_atom": 72}, "repeats": [{"of": "relaxation and ground state", "report": ["VASP relaxed NbRhIrZn again in r²SCAN, from our DFT code's structure but with its own starting spins, with VASP's own PAW files and energies of the elements. Our DFT code's values are in brackets.", "It has space group F-43m, with a = 6.196 Å (6.195 Å).", "Formation energy: −0.516 eV per atom (−0.516).", "Volume: 14.87 Å³ per atom (14.86).", "Gap: 0.00 eV (0.00).", "Net moment: 0.73 μB per formula unit (0.71).", "Largest site moment: 0.42 μB (0.40).", "Magnetism: ferromagnetic, with a net moment of 0.73 μB per formula unit (μ₀M = 0.143 T). The moments within atomic spheres, whose radii are about 0.4 of each atom's shortest bond and so grow with it, are Nb 0.10, Rh 0.42, Ir 0.20 μB. DFT often gives a metal weak moments that the real one lacks, so these may not be real.", "This is the lowest state found from ten collinear starts. On the structure relaxed from parallel spins, rougher runs with fewer k-points give the states these energies in meV per Rh, by the share of Rh–Rh pairs that are opposed: parallel, 0; no moments, +10.8; 2/3 at 4.38 Å (0.1 μB on Ir), +15.4. With each relaxed and with the full k-points, the best other state lies 11.6 meV per Rh higher."], "run_times": {"this_calculation": ["VASP, r²SCAN single point, 12 runs (light settings): from 57 s (4 atoms, 7×7×7 k-mesh, spin-polarised) to 33 min (16 atoms, 108 k-points, spin-polarised) on 4 vCPUs, summing to 83 min.", "VASP, r²SCAN single point (16 atoms, 108 k-points, spin-polarised, light settings): 9.1 min on 16 vCPUs (Intel Xeon).", "The learned potential PET-OMat, finite-difference Hessian to precondition DFT's relaxation, 3 runs (4 atoms): 6 to 14 s each on 4 vCPUs (AMD EPYC), summing to 29 s.", "VASP, r²SCAN relaxation, 2 runs (4 atoms): 3.9 min (12×12×12 k-mesh, 2 steps) and 6.2 min (7×7×7 k-mesh, spin-polarised, 4 steps) on 4 vCPUs.", "VASP, r²SCAN relaxation (4 atoms, 12×12×12 k-mesh, spin-polarised, 2 steps): 4.2 min on 16 vCPUs (AMD EPYC).", "VASP, r²SCAN single point with band energies (4 atoms, 12×12×12 k-mesh, bands at 72 k-points, spin-polarised): 2.2 min on 16 vCPUs (AMD EPYC).", "Together these used 10 vCPU-hours."]}}], "notes_on_the_results": {"notes": ["By their coarse meshes of k-points, the list's energies can be several meV off.", "The polarisation is averaged over about 0.1 eV, and is negative since it favours the minority spin.", "DFT often gives a metal weak moments that the real one lacks, so this one's may not be real.", "This is the lowest state found from nine collinear starts. The list's distances and energies, per Rh, are from rougher runs with fewer k-points, on the structure relaxed from parallel spins. With the full k-points, and relaxed only where that promised a gain, the best other state lies 8.0 meV per Rh higher."]}}